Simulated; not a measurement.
{"formula": "TiV2Ga", "space_group": "P4_2/mmc", "property": "relaxed structure and formation energy", "method": {"name": "r²SCAN", "program": "dft", "known_error": "On magnetic metals in our tests, it missed measured formation enthalpies by 0.08 eV per atom and volumes by 2% on average. Its competing phases and elements may have used any of our builds. Put on one zero, their energies agreed within 0.13 meV per atom in nine of ten, but about one magnetic run in fifty ended in another state."}, "notes": ["A learned potential took the relaxation's first steps, and DFT finished it. No distortion of lower symmetry was looked for, except any that an order of spins or orbitals brings, so the crystal may be unstable against one.", "The hull is built from a list of measured and predicted phases of these elements, in the same method. Most of those were relaxed by a learned potential and then loosely by DFT, which in a few left the potential's cell as it was.", "In our tests the cohesive energies of 22 transition metals missed by 0.4 eV per atom on average, and a compound carries its elements' errors in proportion.", "The states at the Fermi level are averaged over about 0.1 eV.", "The formation energy is relative to ω-Ti (lower in r²SCAN than its usual form), bcc V and α-Ga.", "r²SCAN can give a metal moments that are too large, or that the real one lacks, and can choose the wrong order."], "structure": {"cell": {"a": 4.961, "c": 4.81}, "sites": [["Ti", "2e", 0, 0, 0.25], ["V", "4k", 0.2548, 0.5, 0.5], ["Ga", "2c", 0, 0.5, 0]], "relaxed_in": "r²SCAN", "before_relaxation": {"source": "a calculated one from the Open Quantum Materials Database", "space_group": "P4_2/mmc", "cell": {"a": 4.834, "c": 4.9}, "sites": [["Ti", "2e", 0, 0, 0.25], ["V", "4k", 0.2512, 0.5, 0.5], ["Ga", "2c", 0, 0.5, 0]]}}, "values": {"formation_energy_eV_per_atom": -0.276, "energy_above_hull_meV_per_atom": 43, "cohesive_energy_eV_per_atom": 4.49, "band_gap_eV": 0.0, "states_at_fermi_level_per_eV_per_atom": 0.63, "unenhanced_sommerfeld_coefficient_mJ_per_K2_per_mol_of_atoms": 1.48, "density_g_per_cm3": 6.16, "volume_Å3_per_atom": 14.79, "magnetic_order": "antiferromagnetic", "kind_of_order_is_decided_in_this_method": true, "net_moment_μB_per_formula_unit": 0.0, "dimensions_of_bonding": 3, "is_polar": false, "nearest_neighbours_Å": {"Ti–Ti": 2.4, "V–V": 2.43, "V–Ga": 2.72}, "neighbours": {"Ti": "2 Ti at 2.40 Å (180° apart), 4 Ga at 2.76 Å and 8 V at 3.03 Å", "V": "6 V (1 at 2.43, 1 at 2.53 and 4 at 2.96 Å), 4 Ga (2 at 2.72 and 2 at 2.76 Å) and 4 Ti at 3.03 Å", "Ga": "8 V (4 at 2.72 and 4 at 2.76 Å) and 4 Ti at 2.76 Å [icosahedron]"}, "lowest_mixture_of_other_formulas": [{"formula": "Ti3VGa2", "space_group": "P-3m1", "share_of_atoms": 0.5, "formation_energy_eV_per_atom": -0.447, "structure_is_by_analogy": true}, {"formula": "V7Ga", "space_group": "F4_132", "share_of_atoms": 0.333, "formation_energy_eV_per_atom": -0.147, "structure_is_from": "our own calculations"}, {"formula": "V3Ga", "space_group": "Fm-3m", "share_of_atoms": 0.167, "formation_energy_eV_per_atom": -0.278, "structure_is_from": "our own calculations"}], "energy_above_that_mixture_meV_per_atom": 43}, "notes_on_the_results": {"notes": ["Another structure of this formula, one from Alexandria in space group Cmcm, lies 11 meV per atom above the crystal."]}, "run_times": {"relaxation_and_ground_state": ["The learned potential PET-OMat, first guess at the structure, which DFT may not use (8 atoms): 6 s on 4 vCPUs (AMD EPYC).", "r²SCAN single point, 22 runs: from 10 s (8 atoms, 5×5×5 k-mesh, spin-polarised) to 1.7 min (16 atoms, 192 k-points, spin-polarised, light settings) on 4 vCPUs (Intel Xeon), summing to 13 min.", "r²SCAN single point, 2 runs (16 atoms, spin-polarised): 11 s (180 k-points, light settings) and 33 s (350 k-points) on 16 vCPUs.", "r²SCAN relaxation, 3 runs (spin-polarised): from 13 s (8 atoms, 320 k-points, 7 steps) to 27 s (16 atoms, 160 k-points, 6 steps) on 16 vCPUs (Intel Xeon), summing to 64 s.", "r²SCAN single point, 2 runs (spin-polarised, light settings): 68 s (8 atoms, 360 k-points) and 4.2 min (16 atoms, 196 k-points) on 4 vCPUs (Intel Xeon).", "r²SCAN single point with band energies (16 atoms, 350 k-points, bands at 118 k-points, spin-polarised): 48 s on 16 vCPUs (Intel Xeon).", "Together these used 1.9 vCPU-hours."]}}